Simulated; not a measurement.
{"material": "amorphous Hf₅₄Al₁₉Si₁₉Sr₈ oxide", "family": "amorphous high-κ oxides", "design": {"base": "Hf", "second": "Si", "second_percent": 19, "third": "Al", "third_percent": 19, "fourth": "Sr", "fourth_percent": 8, "nitrogen": 0}, "nominal_atomic_percent": {"Al": 6.73, "Hf": 19.12, "O": 64.6, "Si": 6.73, "Sr": 2.83}, "method": "One cell of this glass, which learned potentials quenched from the melt and DFT then relaxed. One cell's values scatter about the glass's. Springs kept the hot anions from pairing. So fast a quench leaves more disorder than a real glass has, and the composition may really crystallise or unmix. VASP then calculated the cells in r²SCAN+rVV10 at one k-point, without spin. A cell counts as relaxed if no force is over 0.15 eV/Å. A learned potential proposes how the ions follow a strain or a field, and directions in which it slides are pinned. That can leave one cell's modulus a fifth too high. The moduli are Voigt's averages, an upper bound. Neighbours are counted within 1.32 times the cation's usual distance to its three nearest anions, and their means are over the cations. The mean bond length averages each kind of bond's median. The formation energy is from the elements' crystals and molecules, whose runs had their own cutoff and k-meshes, with no correction. The electrons' responses are plain r²SCAN's. The spectrum is of independent electrons on a finer mesh, with the empty bands raised by HSE06's shift. Tauc's line is fitted where α is 30,000 to 200,000 per cm, and no gap is given where it ends well below the cells' lowest transitions. The index is at 633 nm, from ε∞ in a finite field, with that spectrum's dispersion.", "check_against_measurements": {"summary": "Against measurements on dense films and bulk glasses of oxides and oxynitrides, this method's mean error, and its root-mean-square error in a change, were: density 1% low and 5% (45 cases); Young's modulus 18% low and 21% (29 cases); index 1% high and 3% (34 cases); dielectric constant κ 3% low and 37% (76 cases); Tauc gap 13% low and 23% (31 cases, and 1 with no value). Over amorphous materials of all sorts, they were 1% high and 2% for 50 bond lengths, and 1% high and 13% for 53 coordination numbers. No formation energy or thermal conductivity was compared.", "properties": {"density": {"bar": "met", "least_change_taken_as_resolved": "12%"}, "Young's modulus": {"bar": "missed, with an error in a change of 21% (23% among films), against a bar of 11% and 64% for predicting no change", "least_change_taken_as_resolved": "26%"}, "refractive index": {"bar": "missed, with an error in a change of 4.1% among films, against a bar of 3.5% and 19% for predicting no change", "least_change_taken_as_resolved": "7%"}, "dielectric constant κ": {"bar": "missed, with an error in a change of 37% (45% among films), against a bar of 15% and 90% for predicting no change", "least_change_taken_as_resolved": "57%"}, "Tauc gap": {"bar": "missed, with an error in a change of 23%, against a bar of 9% and 39% for predicting no change", "least_change_taken_as_resolved": "26%"}, "mean bond length": {"bar": "missed, with an error in a change of 2.7% among films, against a bar of 2% and 22% for predicting no change", "least_change_taken_as_resolved": "4%"}, "mean coordination number": {"bar": "missed, with an error in a change of 13% (15% among films), against a bar of 10% and 69% for predicting no change", "least_change_taken_as_resolved": "17%"}}}, "atoms_in_the_cell": {"Al": 8, "Hf": 19, "O": 64, "Si": 6, "Sr": 2}, "density_g_per_cm3": 6.839, "youngs_modulus_gpa": 125.315, "mean_coordination": 5.571, "mean_bond_length_angstrom": 2.022, "formation_energy_ev_per_atom": -3.487, "bulk_modulus_gpa": 94.523, "shear_modulus_gpa": 48.988, "failures": [], "structure_from_the_learned_potential": {"cubic_cell_side_angstrom": 10.679, "positions_angstrom": {"Al": [[2.368, 10.629, 0.935], [8.45, 9.577, 0.715], [0.134, 1.162, 0.022], [0.075, 10.579, 5.996], [0.802, 2.883, 6.802], [8.994, 2.068, 7.521], [4.999, 2.043, 1.586], [0.38, 9.585, 3.097]], "Hf": [[3.535, 4.833, 6.241], [7.85, 3.912, 1.892], [6.029, 2.725, 4.934], [7.356, 6.757, 0.014], [2.936, 7.781, 1.624], [9.226, 4.436, 5.257], [1.355, 6.727, 4.939], [7.677, 1.545, 10.13], [9.798, 4.178, 9.47], [1.822, 10.083, 8.268], [6.735, 6.545, 5.441], [4.342, 2.238, 8.111], [9.351, 7.241, 2.803], [6.555, 4.721, 8.223], [3.474, 3.989, 3.126], [0.518, 2.07, 3.415], [4.52, 5.209, 0.204], [4.984, 10.283, 10.091], [4.405, 7.614, 7.775]], "O": [[8.472, 6.257, 4.263], [5.466, 9.075, 8.561], [6.469, 5.008, 0.911], [9.008, 10.509, 5.518], [5.255, 5.899, 6.873], [0.332, 9.27, 7.144], [6.685, 2.288, 1.212], [8.797, 5.9, 1.362], [10.008, 3.74, 7.414], [2.337, 4.981, 4.625], [2.959, 7.767, 3.875], [2.497, 2.089, 4.33], [5.693, 6.376, 9.331], [5.672, 3.308, 6.917], [7.934, 3.167, 8.687], [0.527, 6.153, 2.872], [3.541, 10.314, 4.404], [6.804, 0.839, 4.55], [9.852, 3.952, 2.811], [1.355, 7.339, 0.499], [2.775, 8.441, 8.422], [0.216, 3.178, 5.131], [4.867, 2.377, 3.299], [8.512, 8.277, 10.182], [7.495, 7.93, 6.471], [2.088, 0.37, 6.411], [7.429, 3.789, 3.912], [7.437, 8.064, 1.953], [0.56, 4.854, 0.479], [2.878, 5.76, 9.803], [3.493, 9.189, 0.306], [9.646, 9.184, 2.074], [5.194, 7.294, 1.036], [5.776, 1.34, 9.228], [5.053, 8.958, 3.03], [0.603, 0.185, 4.274], [1.245, 10.568, 10.139], [6.814, 10.333, 0.294], [5.901, 6.646, 3.615], [8.251, 0.7, 8.339], [1.571, 3.648, 2.482], [4.754, 4.393, 4.713], [1.857, 9.443, 2.177], [0.092, 8.19, 4.154], [4.455, 1.42, 6.091], [10.631, 1.342, 7.079], [4.864, 3.905, 9.216], [4.824, 8.395, 5.789], [2.527, 3.302, 7.218], [3.389, 5.745, 1.956], [1.024, 1.178, 1.583], [10.512, 5.891, 5.849], [0.171, 2.474, 9.556], [8.199, 5.647, 9.231], [2.73, 6.625, 6.539], [4.097, 3.501, 1.181], [0.301, 5.899, 9.003], [9.229, 0.453, 0.26], [8.307, 2.363, 5.842], [9.2, 1.52, 3.395], [3.474, 0.547, 8.771], [3.975, 0.806, 0.93], [7.702, 5.058, 6.48], [8.873, 3.174, 0.35]], "Si": [[0.429, 4.727, 2.106], [5.919, 7.713, 2.446], [8.397, 1.076, 4.701], [4.102, 8.82, 4.381], [1.346, 6.056, 10.214], [3.121, 0.909, 5.277]], "Sr": [[6.773, 10.161, 6.783], [9.506, 7.486, 7.801]]}}, "structure_relaxed_by_dft": {"cubic_cell_side_angstrom": 10.65, "positions_angstrom": {"Al": [[2.363, 10.598, 0.936], [8.451, 9.561, 0.695], [0.153, 1.186, 0.002], [0.059, 10.546, 5.967], [0.782, 2.836, 6.82], [8.923, 2.053, 7.49], [5.002, 2.029, 1.594], [0.361, 9.582, 3.09]], "Hf": [[3.493, 4.821, 6.246], [7.854, 3.903, 1.888], [6.027, 2.711, 4.943], [7.359, 6.738, 0.014], [2.899, 7.757, 1.619], [9.203, 4.417, 5.252], [1.354, 6.73, 4.942], [7.656, 1.541, 10.113], [9.788, 4.172, 9.432], [1.819, 10.06, 8.236], [6.688, 6.499, 5.42], [4.321, 2.239, 8.101], [9.328, 7.229, 2.807], [6.539, 4.7, 8.211], [3.477, 3.977, 3.136], [0.518, 2.091, 3.399], [4.514, 5.196, 0.216], [4.972, 10.257, 10.068], [4.4, 7.566, 7.803]], "O": [[8.437, 6.241, 4.254], [5.457, 9.051, 8.541], [6.469, 4.991, 0.886], [8.971, 10.449, 5.473], [5.225, 5.855, 6.874], [0.367, 9.21, 7.069], [6.687, 2.282, 1.224], [8.802, 5.863, 1.36], [9.951, 3.726, 7.379], [2.328, 4.98, 4.621], [2.953, 7.741, 3.863], [2.504, 2.106, 4.298], [5.696, 6.373, 9.313], [5.693, 3.257, 6.937], [7.918, 3.147, 8.675], [0.544, 6.158, 2.862], [3.504, 10.273, 4.424], [6.765, 0.821, 4.506], [9.848, 3.943, 2.804], [1.316, 7.349, 0.474], [2.769, 8.42, 8.408], [0.221, 3.152, 5.136], [4.866, 2.371, 3.3], [8.52, 8.252, 10.15], [7.448, 7.879, 6.462], [2.056, 0.439, 6.405], [7.407, 3.796, 3.897], [7.422, 8.003, 1.95], [0.584, 4.855, 0.458], [2.899, 5.812, 9.764], [3.483, 9.164, 0.317], [9.6, 9.181, 2.075], [5.162, 7.276, 1.031], [5.738, 1.371, 9.272], [5.07, 8.95, 3.046], [0.602, 0.207, 4.263], [1.249, 10.543, 10.104], [6.81, 10.29, 0.306], [5.852, 6.603, 3.592], [8.181, 0.684, 8.307], [1.585, 3.651, 2.464], [4.744, 4.368, 4.744], [1.836, 9.421, 2.178], [0.078, 8.183, 4.143], [4.445, 1.426, 6.075], [10.541, 1.311, 7.065], [4.826, 3.918, 9.186], [4.814, 8.345, 5.782], [2.5, 3.284, 7.221], [3.358, 5.73, 1.944], [1.025, 1.185, 1.573], [10.478, 5.879, 5.823], [0.227, 2.483, 9.486], [8.193, 5.621, 9.2], [2.71, 6.618, 6.541], [4.111, 3.492, 1.188], [0.32, 5.875, 8.937], [9.228, 0.45, 0.221], [8.257, 2.336, 5.806], [9.167, 1.526, 3.362], [3.483, 0.519, 8.726], [3.96, 0.812, 0.93], [7.663, 5.019, 6.463], [8.888, 3.149, 0.347]], "Si": [[0.447, 4.736, 2.088], [5.896, 7.689, 2.437], [8.36, 1.048, 4.656], [4.096, 8.793, 4.38], [1.348, 6.066, 10.158], [3.107, 0.928, 5.261]], "Sr": [[6.73, 10.115, 6.747], [9.476, 7.47, 7.764]]}}, "run_times": ["melt and quench on the learned potential PET-MAD-S 1.6 (with VASP's single points, to correct its pressure), 6 runs (99 to 101 atoms): 2,920 to 3,459 s each on 4 vCPUs (Intel Xeon).", "r²SCAN+rVV10 relaxation in VASP, 6 runs (99 to 101 atoms): 426 to 1,482 s each on 16 vCPUs (AMD EPYC).", "r²SCAN response to a field in VASP, 4 runs (99 to 101 atoms): 1,143 to 1,814 s each on 16 vCPUs (AMD EPYC).", "r²SCAN+rVV10 force constants in VASP, 4 runs (99 to 101 atoms): 623 to 901 s each on 16 vCPUs (AMD EPYC).", "r²SCAN+rVV10 elastic constants in VASP, 5 runs (99 to 101 atoms): 956 to 3,955 s each on 16 vCPUs (AMD EPYC).", "HSE06 levels in VASP, 4 runs (99 to 101 atoms): 182 to 245 s each on 16 vCPUs (AMD EPYC).", "r²SCAN optical spectrum in VASP, 4 runs (99 to 101 atoms): 445 to 863 s each on 16 vCPUs (AMD EPYC).", "r²SCAN+rVV10 elastic constants in VASP, with no result: 1,862 s on 16 vCPUs (AMD EPYC)."]}